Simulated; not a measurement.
{"formula": "Cu2GaAlSe4", "space_group": "I-42m", "property": "Bader charges", "method": {"name": "r²SCAN, with Bader's analysis of the density", "program": "our DFT code", "known_error": "In our tests on over 100 crystals, our DFT code's and VASP's mean charges of an element differed by 0.01 e in the median, and by about 0.3 e at most, in perchlorates, where our DFT code's match a calculation with all the electrons."}, "notes": ["A Bader charge is not an oxidation state: in a salt it's usually smaller, and in an alloy it also counts how the atoms share the space.", "Our own script averages the atoms' charges, and gives any maximum of the density on a bond between two like atoms of a non-metal or metalloid to those atoms.", "The remaining notes are on the crystal's structure and ground state.", "r²SCAN puts Cu's and Ag's filled d levels too high, so such a compound's gap is typically 0.6 to 1.1 eV too narrow, and can close."], "structure": {"cell": {"a": 5.542, "c": 11.294}, "sites": [["Cu", "4d", 0, 0.5, 0.25], ["Ga", "2a", 0, 0, 0], ["Al", "2b", 0, 0, 0.5], ["Se", "8i", 0.2481, 0.2481, 0.3728]], "relaxed_in": "r²SCAN", "starting_structure": "a calculated one from the Alexandria database"}, "values": {"mean_charges_e": {"Cu": 0.41, "Ga": 1.07, "Al": 2.19, "Se": -1.02}, "mean_basin_volumes_Å3": {"Cu": 15.1, "Ga": 14.8, "Al": 6.6, "Se": 30.5}}, "ground_state": {"method": "r²SCAN", "program": "our DFT code", "energy_above_hull_meV_per_atom": 13, "magnetic_order": "none"}, "notes_on_the_results": {"notes": ["The remaining notes are on the crystal's structure and ground state.", "Another structure of this formula, one from the Materials Project in space group I-4, lies 12 meV per atom below the crystal."]}, "run_times": {"this_property": ["Our DFT code, r²SCAN single point with Bader charges (8 atoms, 245 k-points): 23 s on 4 vCPUs (AMD EPYC)."]}}